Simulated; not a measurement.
{"series": "Loss of iPr from B(iPr)Z2 as a radical, in the gas", "what_changes": "the ligand Z, which stays", "about": "These values are gathered from the members' own records, and the series may have further members that aren't given here. A pair of members is compared in the methods that have both. The methods disagree on it if two put it in opposite orders, each by more than any stated margin, and it's otherwise too close to tell if one is within that margin. Signs are counted likewise. A percentage is null where the mean size is within the margin. Agreement between methods doesn't show that they're right.", "quantities": [{"quantity": "the reaction's enthalpy at 298 K, in kJ/mol", "methods_and_checks": ["Single points, in Gaussian bases, on PBE0-D3(BJ) structures, with shared vibrational and spin–orbit terms. CCSD(T) is in a triple-zeta basis, with MP2's correction to quadruple zeta. A member may never have been made. The check that follows covers only the members that are marked as within it. On 36 measured main-group bond enthalpies (nearly all to H, halogens or alkyls, and none of them to Ga or In), ωB97M-V is off by a mean of 10 kJ/mol (3.1%), and passes the marks that were set beforehand."], "members": [{"member": "BH2(iPr) (Z = H)", "ωB97M-V": 417.9, "PBE0-D3(BJ)": 398.8, "r²SCAN-D4": 378.5, "ωB97M(2)": 417.0, "CCSD(T)": 408.8}, {"member": "BMe2(iPr) (Z = Me)", "ωB97M-V": 405.8, "PBE0-D3(BJ)": 381.6, "r²SCAN-D4": 361.1, "ωB97M(2)": 407.5, "CCSD(T)": 402.5}, {"member": "B(iPr)3 (Z = iPr, isopropyl)", "ωB97M-V": 407.8, "PBE0-D3(BJ)": 381.0, "r²SCAN-D4": 360.4, "ωB97M(2)": 406.9, "CCSD(T)": 402.6}, {"member": "B(iPr)Cl2 (Z = Cl)", "ωB97M-V": 420.6, "PBE0-D3(BJ)": 395.8, "r²SCAN-D4": 372.7, "ωB97M(2)": 421.9, "CCSD(T)": 414.2}], "agreement": {"margin": 4.0, "all methods": {"on_each_member's_sign": {"agree": 4, "disagree": 0}, "on_each_pair's_order": {"agree": 4, "disagree": 1, "too_close_to_tell": 1}}, "PBE0-D3(BJ) against ωB97M-V": {"on_each_member's_sign": {"agree": 4, "disagree": 0}, "on_each_pair's_order": {"agree": 4, "disagree": 0, "too_close_to_tell": 2}, "mean_difference": -23.7, "mean_absolute_difference_as_percent_of_the_mean_size": 5.7, "mean_absolute_difference_in_changes_between_members_as_percent_of_their_mean_size": 43.5}, "r²SCAN-D4 against ωB97M-V": {"on_each_member's_sign": {"agree": 4, "disagree": 0}, "on_each_pair's_order": {"agree": 4, "disagree": 0, "too_close_to_tell": 2}, "mean_difference": -44.9, "mean_absolute_difference_as_percent_of_the_mean_size": 10.9, "mean_absolute_difference_in_changes_between_members_as_percent_of_their_mean_size": 51.7}, "ωB97M(2) against ωB97M-V": {"on_each_member's_sign": {"agree": 4, "disagree": 0}, "on_each_pair's_order": {"agree": 4, "disagree": 0, "too_close_to_tell": 2}, "mean_difference": 0.3, "mean_absolute_difference_as_percent_of_the_mean_size": 0.3, "mean_absolute_difference_in_changes_between_members_as_percent_of_their_mean_size": 18.3}, "CCSD(T) against ωB97M-V": {"on_each_member's_sign": {"agree": 4, "disagree": 0}, "on_each_pair's_order": {"agree": 4, "disagree": 0, "too_close_to_tell": 2}, "mean_difference": -6.0, "mean_absolute_difference_as_percent_of_the_mean_size": 1.5, "mean_absolute_difference_in_changes_between_members_as_percent_of_their_mean_size": 34.1}}}, {"quantity": "the length of the bond that breaks, in Å", "methods_and_checks": ["Relaxed in PBE0-D3(BJ), in the DFT code. On 33 measured gas-phase bond lengths, PBE0-D3(BJ) is off by a mean of 0.009 Å (0.5%), and passes the marks that were set beforehand."], "members": [{"member": "BH2(iPr) (Z = H)", "PBE0-D3(BJ)": 1.546}, {"member": "BMe2(iPr) (Z = Me)", "PBE0-D3(BJ)": 1.578}, {"member": "B(iPr)3 (Z = iPr, isopropyl)", "PBE0-D3(BJ)": 1.58}, {"member": "B(iPr)Cl2 (Z = Cl)", "PBE0-D3(BJ)": 1.562}]}]}